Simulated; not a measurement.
{"formula": "PdPtAg", "space_group": "P3m1", "property": "optical response and colour of a metal", "method": {"name": "r²SCAN", "program": "dft", "known_error": "In our tests on 21 metals, its reflectance near 633 nm missed the measured one by 4 percentage points in the median, but by 19 to 28 in copper, TiN and AuAl₂, and in an earlier test by 38 in VN."}, "notes": ["The spectrum is that of independent particles, without local fields or spin–orbit coupling. The free electrons' damping isn't calculated, but taken as 0.1 eV. The transitions between bands are smeared by 0.1 eV, and their lifetimes, which would smooth peaks and dips, are left out.", "A reflectance is a flat surface's at normal incidence, and the colour is that of its mirror reflection in daylight. They and ε are means over polarisations. The film is free-standing and has that mean ε, and the sunlight is AM1.5G. The sphere is far smaller than the wavelength, and a value for a range is a mean over photon energy.", "r²SCAN puts the filled d bands of Ag too high, so any transitions from them begin too low, in a true metal by some tenths of an eV.", "The lowest plasmon is taken as the first energy at which ε₁ rises through zero with an ε₂ under 2, or under 5 if that zero is sharp. The strongest peak of energy loss can lie far higher. Over 8 eV ε₁ often grazes zero, so the plasmon can be many eV wide, and another zero could have counted. Its energy hasn't been tested against measurement."], "values": {"unscreened_plasma_energy_of_free_electrons_eV": 6.48, "least_unscreened_plasma_energy_over_polarisations_eV": 5.35, "polarisation_of_plasmon_and_onset": "across c", "lowest_plasmon_eV": 23.86, "interband_onset_eV": null, "reflectance_percent": {"450 nm": 58, "550 nm": 65, "633 nm": 69, "650 nm": 70}, "permittivity_at_633_nm": {"ε1": -13, "ε2": 16}, "interband_ε2": {"0.5 eV": 61, "0.75 eV": 53, "1 eV": 41, "1.25 eV": 30, "1.5 eV": 24, "2 eV": 15, "3 eV": 10, "5 eV": 4.8}, "plasmonic_quality_−ε1/ε2_at_633_nm": 0.78, "colour_CIELAB": {"L*": 85, "a*": 0, "b*": 7, "C*": 7}, "sunlight_absorbed_by_an_opaque_piece_percent": 28, "daylight_through_a_10_nm_film_percent": 27, "width_of_hyperbolic_range_eV": 0.0, "absorption_of_a_small_sphere_in_water_um2_per_um3": {"400 to 700 nm": 19, "700 to 1350 nm": 3.3}, "mean_interband_ε2_from_800_to_2500_nm": 41}, "structure": {"cell": {"a": 2.778, "c": 7.028}, "sites": [["Pd", "1a", 0, 0, 0], ["Pt", "1b", "1/3", "2/3", 0.329], ["Ag", "1c", "2/3", "1/3", 0.6683]], "relaxed_in": "r²SCAN", "starting_structure": "a calculated one from the Alexandria database"}, "ground_state": {"method": "r²SCAN", "program": "dft", "energy_above_hull_meV_per_atom": 28, "magnetic_order": "none"}, "notes_on_the_results": {"notes": ["The free electrons' plasma energy is 6.48 eV (7.0 across c and 5.4 along c). The plasmon is given for light polarised across c, where the crystal conducts best. That polarisation's ε₁ first rises through zero at 6.92 eV, but with an ε₂ of 3.4 that is too damped to count as a plasmon. With such a loss a zero counts only if its width is under a fifth of its energy, and this one's width is more than that energy. The lowest zero that is sharp, or has little loss, is the plasmon at 23.86 eV.", "For light polarised across c, the ε₂ of the transitions between bands is already over 1 at 0.3 eV, the lowest energy that is looked at, so no onset is given. A clear window, in which it stays under 1 just above the plasmon, is looked for only where the plasmon lies under 5 eV.", "At 633 nm, depending on the polarisation, it reflects 70% across c and 66% along c, a contrast of 4 points.", "The absorption of a small sphere of it in water has no strong, clear peak between 0.5 and 5 eV, but rises to 97 μm² per μm³ by 5 eV. The sphere's plasmon needs ε₁ near −3.5 and a small ε₂.", "From 6.30 eV to 6.91 eV, ε₁ is negative for one polarisation and positive for another. But to count as hyperbolic it has to be larger in size than ε₂ in both, and no such range is 0.05 eV wide. Within that stretch it comes nearest at 6.60 eV, where ε is −0.15 + 3.6i across c and 0.15 + 3.3i along c."]}, "run_times": {"this_property": ["r²SCAN single point with independent-particle optics (3 atoms, 1,458 k-points, 55 bands, k·p interpolation between the k-points): 66 s on 4 vCPUs (AMD EPYC)."]}}